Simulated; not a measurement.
{"formula": "RbKZnPb", "space_group": "Amm2", "property": "refractive index and optical absorption", "method": {"name": "r²SCAN with spin–orbit coupling, by independent particles, with the shift that would give HSE06's gap without the coupling, and without excitons, local fields or phonons", "program": "dft", "known_error": "In our tests it missed 15 measured gaps of compounds of Tl, Pb or Bi by 0.4 eV on average, mostly too low, and eight refractive indices were 4% too high."}, "notes": ["Each transition is smeared by 0.1 eV, which limits how well an onset is placed.", "The remaining notes are on the crystal's structure and ground state.", "Without spin–orbit coupling, the gap in r²SCAN of a compound of Pb, Bi or Po can be far wider than the real one, as it is in PbTe and Bi₂Te₃."], "caution": "Some of these results are doubtful; see the notes after them.", "values": {"refractive_index_at_long_wavelengths": 3.45, "electronic_permittivity": 11.9, "refractive_index_at_589_nm": 3.67, "refractive_index_at_589_nm_by_polarisation": {"along a": 3.79, "along b": 2.54, "along c": 4.46}, "birefringence_at_long_wavelengths": 0.81, "birefringence_at_589_nm": 1.921, "abbe_number": null, "onset_of_direct_absorption_at_1_per_μm_eV": 0.81, "onset_above_band_gap_eV": 0.34, "onset_of_direct_absorption_at_10_per_μm_eV": 1.3, "direct_absorption_at_589_nm_per_μm": 63, "efficiency_of_an_ideal_solar_cell_0.5_μm_thick_by_direct_absorption_percent": 10.9}, "structure": {"cell": {"a": 6.618, "b": 11.256, "c": 8.296}, "sites": [["Rb", "4d", 0, 0.1691, 0], ["K", "4e", 0.5, 0.1681, 0.3094], ["Zn", "4c", 0.249, 0, 0.6515], ["Pb", "2a", 0, 0, 0.4007], ["Pb", "2b", 0.5, 0, 0.9014]], "relaxed_in": "r²SCAN", "starting_structure": "a calculated one from the Open Quantum Materials Database"}, "ground_state": {"method": "r²SCAN", "program": "dft", "energy_above_hull_meV_per_atom": 11, "magnetic_order": "none"}, "notes_on_the_results": {"notes": ["Every transition is moved up by 0.04 eV, which without the coupling would make the least direct gap 0.69 eV, as in HSE06. The coupling widens r²SCAN's least direct gap by 0.05 eV, to 0.70 eV, which the shift makes 0.74 eV. It widens r²SCAN's band gap by 0.05 eV, and the same change turns the 0.42 eV in HSE06 into 0.47 eV.", "Some polarisation reaches 1 per μm at 0.75 eV, and at 0.96 eV all of them do, a spread of 0.21 eV. By axis, it is first reached at 0.85 eV along a, 0.75 eV along b and 0.96 eV along c.", "Up to 8 eV, the mean ε₂, smoothed by 0.1 eV, has peaks of 21 at 2.1 eV and 4.9 at 5.0 eV.", "Light of 589 nm lies above the direct gap, so the index there is the real part of a complex one, which we haven't tested and which can change fast with the wavelength. The mean index doesn't rise from 656 nm to 486, where it is 4.28 and 2.11, so it has no Abbe number.", "Sunlight (AM1.5G) offers 66.8 mA/cm² above the band gap of 0.47 eV, of which a film 500 nm thick on a mirror, with no reflection at its front, absorbs 55.2 by direct transitions. With only the radiative loss of a perfect absorber with that gap, a film's efficiency would be 10.9%.", "Without the coupling, by the same functional and shift, absorption would reach 1 per μm at 0.79 eV, which is 0.37 eV above its band gap of 0.42 eV; the spread between polarisations would be 0.39 eV; at 589 nm the absorption would be 66 per μm and the index 3.97; a film's efficiency would be 8.6%.", "The coupling could be strong enough here to have inverted the bands, which this crystal's symmetry wouldn't show. If it has, this isn't an ordinary insulator's spectrum.", "The onsets share the error of HSE06's gap. In our tests on 27 semiconductors to which it gave under 1 eV, HSE06 missed the measured gap by 0.2 eV on average."]}, "run_times": {"this_property": ["r²SCAN single point, 2 runs (8 atoms): 7 s (36 k-points) and 11 s (144 k-points) on 4 vCPUs (AMD EPYC).", "HSE06 single point with band energies (8 atoms, 60 k-points, bands at 5 k-points): 32 s on 16 vCPUs (AMD EPYC).", "r²SCAN+SOC single point with band energies (8 atoms, 48 k-points, with a search for the band edges over many further k-points): 16 s on 16 vCPUs (Intel Xeon).", "r²SCAN+SOC ground state and band symmetries (8 atoms, 4×4×4 k-mesh): 59 s on 16 vCPUs (Intel Xeon).", "r²SCAN+SOC single point with independent-particle optics (8 atoms, 105 k-points, 2,835-point k-mesh for the optics, 194 bands): 6.4 min on 16 vCPUs (Intel Xeon).", "r²SCAN single point with independent-particle optics (8 atoms, 105 k-points, 2,835-point k-mesh for the optics, 97 bands): 1.9 min on 16 vCPUs (Intel Xeon).", "r²SCAN single point with independent-particle optics (8 atoms, 128 k-points, 64-point k-mesh for the optics, 97 bands, k·p interpolation between the k-points): 48 s on 4 vCPUs (AMD EPYC).", "Together these used 2.8 vCPU-hours."]}}